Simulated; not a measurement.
{"material": "amorphous Zr₀.₉Ta₀.₁O₂.₀₅ on AlGaAs₂", "family": "amorphous insulators on silicon, germanium and other cubic channels", "design": {"channel": "AlGaAs2", "host": "Zr", "guest": "Ta", "share": 0.1, "nitrogen": 0}, "what": "one periodic stack of amorphous Zr₀.₉Ta₀.₁O₂.₀₅ and AlGaAs₂(001), with two interfaces", "formula": "Al24Ga24Ta4Zr37As40O96", "method": "A stack is periodic, with two abrupt interfaces on AlGaAs₂(001), and has no native oxide, interlayer, hydrogen or fixed charge. Both of the channel's faces end in Al and Ga. The insulator has just enough extra anions to take the electrons of the faces' cut bonds. The channel is an unstrained, ordered cell of eight atoms, and not a random alloy. The insulator was melted and quenched between the faces by the learned potential PET-MAD, with every mass set to 25 u, under restraints that keep the channel whole, its back bonds free of anions, the anions apart and the film unpolarised. Then r²SCAN relaxed it for up to about eight steps at one k-point, with the channel's inner planes held, and lined up the two sides by the potentials at their atoms. The insulator's edges are medians over 6 cells of the glass alone, which PET-MAD quenched and r²SCAN relaxed. They are from PBE0 with 1/ε∞ of exact exchange, in one snapshot of PET-MAD's zero-point and 300 K vibrations. The channel's edges are HSE06's at r²SCAN's lattice, with the valence edge raised as spin–orbit coupling raises r²SCAN's. The code is our DFT code, but for the channel's lattice and spin–orbit shift and the glass's ε∞, which are VASP's.", "check_against_measurements": {"summary": "This method failed its check, against internal photoemission from one group on 12 channels and photoemission from seven groups on silicon. Between channels, a change in the insulator's conduction edge over the channel's valence edge was 0.68 eV off (root mean square), where 0.5 was allowed and predicting no change gives 0.70. A change of insulator was 0.69 eV off for electrons, against 0.64, and 0.87 for holes, against 0.92. Without silica, both were about twice as far off as predicting no change. Against internal photoemission, the conduction edges of insulators other than silica lay 0.5 eV too low on silicon, on average, and 0.5 eV too high on germanium. Barriers for holes were 0.7 eV too high on average, and Al₂O₃'s and HfO₂'s on silicon 0.9 to 2.3 eV too high. Nine of the alloy channels weren't compared, SiGe among them. The channel's gap, which the barrier for electrons subtracts, is unchecked, as are the density, the permittivity and the bonds.", "properties": {}}, "caveats": ["The potential feels no long-range field, and it sets where the ions near the interface end up, and so the interface's dipole. Melting eight pairs again in r²SCAN moved their mean barriers by up to 0.7 eV, and the standard errors leave that out.", "A stack has a gap if r²SCAN gives it over 0.3 eV at its one k-point. The others are averaged in, and the mean is unsound if they are the majority.", "By our own rule, a cell is partly crystallised if its cations' strongest Bragg peak is over half a perfect crystal's. Glassy ones have 0.15 to 0.4 of it, and some lie between.", "The hybrid's gaps of these glasses can miss those of real films by about 2 eV either way. Silica's is 9.9 eV against a measured 8.9 (Afanas'ev and Stesmans, 2000)."], "this_stack": {"electron_barrier_ev": 0.809, "hole_barrier_ev": 2.898, "r2scan_gap_at_one_k_point_ev": 2.043}, "mean_of_all_stacks": {"electron_barrier_ev": 0.723, "hole_barrier_ev": 2.984, "percent_with_a_gap": 100.0}, "partly_crystallised": false, "strongest_bragg_peak_of_the_cations": 0.246, "mean_atom_of_the_channel_faces": {"bonds_to_insulator_anions": 2.062, "bonds_to_insulator_cations": 0.0, "bonds_along_the_face": 0.0, "share_with_under_four_bonds": 0.0}, "largest_force_left_ev_angstrom": 0.03, "quench_ps": 13.8, "structure_from_learned_potential": {"lattice_angstrom": [[11.347, 0.0, 0.0], [0.0, 11.347, 0.0], [0.0, 0.0, 30.444]], "sites_fractional": [["Al", 0.0284, 0.0195, 0.4624], ["Ga", 0.235, 0.2302, 0.461], ["Al", 0.9775, 0.4847, 0.4788], ["Ga", 0.2708, 0.7801, 0.4621], ["Al", 0.4947, 0.9805, 0.4625], ["Ga", 0.7768, 0.2645, 0.4683], ["Al", 0.5136, 0.5184, 0.4741], ["Ga", 0.7356, 0.7179, 0.4595], ["As", 0.1215, 0.3836, 0.4248], ["As", 0.3827, 0.1235, 0.4184], ["As", 0.1322, 0.8826, 0.4137], ["As", 0.3813, 0.6269, 0.4222], ["As", 0.6246, 0.3745, 0.4255], ["As", 0.8827, 0.1301, 0.4195], ["As", 0.6328, 0.8712, 0.4175], ["As", 0.8866, 0.6136, 0.4193], ["Al", 0.0043, 0.2576, 0.3736], ["Ga", 0.2559, 0.0051, 0.3699], ["Al", 0.0029, 0.7503, 0.3725], ["Ga", 0.2518, 0.5029, 0.3757], ["Al", 0.5062, 0.2539, 0.3741], ["Ga", 0.7561, 0.0041, 0.3732], ["Al", 0.5001, 0.7493, 0.3726], ["Ga", 0.7487, 0.4958, 0.3742], ["As", 0.1246, 0.125, 0.3261], ["As", 0.3754, 0.375, 0.3261], ["As", 0.1246, 0.625, 0.3261], ["As", 0.3754, 0.875, 0.3261], ["As", 0.6246, 0.125, 0.3261], ["As", 0.8754, 0.375, 0.3261], ["As", 0.6246, 0.625, 0.3261], ["As", 0.8754, 0.875, 0.3261], ["Al", 0.0, 0.0, 0.2795], ["Ga", 0.25, 0.25, 0.2795], ["Al", 0.0, 0.5, 0.2795], ["Ga", 0.25, 0.75, 0.2795], ["Al", 0.5, 0.0, 0.2795], ["Ga", 0.75, 0.25, 0.2795], ["Al", 0.5, 0.5, 0.2795], ["Ga", 0.75, 0.75, 0.2795], ["As", 0.1246, 0.375, 0.2329], ["As", 0.3754, 0.125, 0.2329], ["As", 0.1246, 0.875, 0.2329], ["As", 0.3754, 0.625, 0.2329], ["As", 0.6246, 0.375, 0.2329], ["As", 0.8754, 0.125, 0.2329], ["As", 0.6246, 0.875, 0.2329], ["As", 0.8754, 0.625, 0.2329], ["Al", 0.0, 0.25, 0.1864], ["Ga", 0.25, 0.0, 0.1864], ["Al", 0.0, 0.75, 0.1864], ["Ga", 0.25, 0.5, 0.1864], ["Al", 0.5, 0.25, 0.1864], ["Ga", 0.75, 0.0, 0.1864], ["Al", 0.5, 0.75, 0.1864], ["Ga", 0.75, 0.5, 0.1864], ["As", 0.1246, 0.125, 0.1398], ["As", 0.3754, 0.375, 0.1398], ["As", 0.1246, 0.625, 0.1398], ["As", 0.3754, 0.875, 0.1398], ["As", 0.6246, 0.125, 0.1398], ["As", 0.8754, 0.375, 0.1398], ["As", 0.6246, 0.625, 0.1398], ["As", 0.8754, 0.875, 0.1398], ["Al", 0.9992, 0.0068, 0.0917], ["Ga", 0.2568, 0.2464, 0.0898], ["Al", 0.0067, 0.4986, 0.0898], ["Ga", 0.2525, 0.7498, 0.0891], ["Al", 0.4927, 0.0016, 0.0916], ["Ga", 0.7548, 0.2536, 0.0941], ["Al", 0.4988, 0.5039, 0.0915], ["Ga", 0.7492, 0.7518, 0.0944], ["As", 0.1387, 0.3746, 0.0394], ["As", 0.3876, 0.1302, 0.0405], ["As", 0.1274, 0.8839, 0.0445], ["As", 0.394, 0.6354, 0.0373], ["As", 0.6316, 0.3793, 0.0497], ["As", 0.8897, 0.1504, 0.0448], ["As", 0.6234, 0.877, 0.0472], ["As", 0.881, 0.6376, 0.0465], ["Al", 0.0472, 0.2311, 0.9867], ["Ga", 0.2408, 0.0223, 0.9958], ["Al", 0.9558, 0.8087, 0.0047], ["Ga", 0.301, 0.4715, 0.9965], ["Al", 0.5401, 0.2554, 0.9937], ["Ga", 0.7341, 0.0359, 0.0119], ["Al", 0.5612, 0.7349, 0.9899], ["Ga", 0.7473, 0.5134, 0.0049], ["Zr", 0.8784, 0.9395, 0.9223], ["Zr", 0.465, 0.9408, 0.7078], ["O", 0.0269, 0.3123, 0.9379], ["O", 0.7949, 0.3006, 0.6317], ["O", 0.1576, 0.7046, 0.6364], ["O", 0.118, 0.1039, 0.9701], ["Zr", 0.1954, 0.9047, 0.8891], ["Zr", 0.7951, 0.27, 0.6991], ["O", 0.8231, 0.4477, 0.7022], ["Zr", 0.9771, 0.688, 0.8947], ["Zr", 0.4653, 0.9377, 0.9036], ["O", 0.0383, 0.5231, 0.9047], ["Zr", 0.8078, 0.4963, 0.6358], ["Ta", 0.6513, 0.0831, 0.564], ["O", 0.9793, 0.2927, 0.6933], ["O", 0.5827, 0.8122, 0.6707], ["O", 0.999, 0.3432, 0.8564], ["O", 0.1351, 0.1107, 0.4869], ["O", 0.4051, 0.239, 0.7818], ["Zr", 0.0064, 0.8988, 0.805], ["O", 0.9311, 0.6632, 0.742], ["O", 0.6942, 0.6869, 0.7452], ["Zr", 0.2972, 0.1627, 0.7316], ["Zr", 0.4691, 0.2629, 0.6455], ["Zr", 0.9972, 0.7719, 0.5177], ["O", 0.6431, 0.9856, 0.7291], ["O", 0.5625, 0.0245, 0.5123], ["O", 0.4011, 0.8714, 0.4858], ["Zr", 0.0152, 0.466, 0.7152], ["O", 0.5679, 0.9622, 0.5931], ["Zr", 0.6634, 0.1944, 0.9025], ["Zr", 0.376, 0.8684, 0.8091], ["O", 0.3575, 0.3306, 0.7028], ["Zr", 0.9437, 0.9512, 0.6138], ["O", 0.3947, 0.6773, 0.8179], ["O", 0.8922, 0.3636, 0.4966], ["O", 0.5562, 0.804, 0.9364], ["O", 0.3505, 0.8107, 0.8791], ["O", 0.9745, 0.1038, 0.6447], ["Zr", 0.733, 0.3424, 0.8121], ["O", 0.5004, 0.5759, 0.8942], ["Zr", 0.7413, 0.8449, 0.7152], ["O", 0.1829, 0.8765, 0.8196], ["O", 0.3775, 0.7724, 0.5956], ["O", 0.8703, 0.8505, 0.6694], ["O", 0.7437, 0.2013, 0.5256], ["Zr", 0.5122, 0.3499, 0.745], ["Ta", 0.822, 0.6552, 0.7903], ["O", 0.1784, 0.149, 0.6789], ["O", 0.1905, 0.5064, 0.5734], ["O", 0.1032, 0.9893, 0.5841], ["O", 0.9448, 0.0658, 0.8057], ["Ta", 0.9027, 0.4141, 0.9112], ["O", 0.6428, 0.59, 0.6275], ["O", 0.7486, 0.4472, 0.5665], ["O", 0.1567, 0.7228, 0.8902], ["Zr", 0.53, 0.6356, 0.7797], ["O", 0.8675, 0.2695, 0.7773], ["O", 0.2464, 0.243, 0.6014], ["O", 0.9887, 0.7829, 0.9493], ["O", 0.4711, 0.7995, 0.754], ["O", 0.8366, 0.4237, 0.9663], ["O", 0.671, 0.6684, 0.8296], ["O", 0.8509, 0.9212, 0.9876], ["O", 0.3031, 0.9516, 0.943], ["Zr", 0.2263, 0.8697, 0.6178], ["O", 0.2826, 0.2609, 0.518], ["O", 0.4195, 0.3623, 0.9813], ["O", 0.4321, 0.5219, 0.7404], ["O", 0.3238, 0.2912, 0.9025], ["Zr", 0.0375, 0.0532, 0.7063], ["O", 0.8235, 0.576, 0.8983], ["O", 0.7046, 0.1617, 0.8324], ["O", 0.4344, 0.117, 0.6874], ["Zr", 0.6666, 0.6719, 0.8992], ["O", 0.8039, 0.0895, 0.9129], ["O", 0.0069, 0.7868, 0.5815], ["O", 0.3578, 0.001, 0.7578], ["O", 0.0488, 0.888, 0.7408], ["O", 0.6582, 0.6222, 0.9692], ["Zr", 0.1669, 0.3777, 0.8856], ["O", 0.1324, 0.1296, 0.7587], ["Zr", 0.0431, 0.2496, 0.8011], ["Zr", 0.2971, 0.5124, 0.6923], ["Zr", 0.8623, 0.3078, 0.5652], ["Zr", 0.7132, 0.6243, 0.5536], ["O", 0.5257, 0.3126, 0.8613], ["Zr", 0.0471, 0.7425, 0.6929], ["Zr", 0.7749, 0.0788, 0.7791], ["O", 0.6052, 0.4553, 0.7869], ["O", 0.0035, 0.5815, 0.522], ["Zr", 0.1869, 0.1267, 0.5544], ["O", 0.79, 0.8065, 0.8975], ["O", 0.8376, 0.4999, 0.8018], ["O", 0.8527, 0.6311, 0.5936], ["O", 0.4055, 0.6196, 0.6598], ["O", 0.5711, 0.1986, 0.5954], ["O", 0.772, 0.3439, 0.8793], ["O", 0.3204, 0.0236, 0.8579], ["Zr", 0.379, 0.1962, 0.8504], ["O", 0.5938, 0.3297, 0.6833], ["O", 0.0907, 0.387, 0.7653], ["Zr", 0.4528, 0.886, 0.5526], ["O", 0.4122, 0.4069, 0.6169], ["O", 0.968, 0.594, 0.6616], ["O", 0.9551, 0.9319, 0.4986], ["O", 0.0281, 0.2214, 0.5708], ["O", 0.9678, 0.4248, 0.6045], ["O", 0.8569, 0.0984, 0.7185], ["Zr", 0.3197, 0.4008, 0.561], ["Zr", 0.0848, 0.2668, 0.6369], ["O", 0.1594, 0.6065, 0.7182], ["O", 0.8056, 0.7397, 0.5143], ["O", 0.5754, 0.7352, 0.5677], ["O", 0.6314, 0.126, 0.9762], ["O", 0.0869, 0.9081, 0.6622], ["O", 0.5079, 0.1078, 0.8961], ["O", 0.3176, 0.9906, 0.5684], ["O", 0.6035, 0.3251, 0.9433], ["O", 0.4321, 0.4709, 0.5179], ["O", 0.2908, 0.5064, 0.9331], ["O", 0.7979, 0.0282, 0.5851], ["O", 0.243, 0.4972, 0.848], ["O", 0.3355, 0.9, 0.6668], ["O", 0.171, 0.7656, 0.5079], ["Ta", 0.5196, 0.704, 0.6299], ["O", 0.8198, 0.8879, 0.7746], ["Zr", 0.4621, 0.4052, 0.9159], ["O", 0.636, 0.6053, 0.4881], ["Zr", 0.0484, 0.5944, 0.5962], ["O", 0.666, 0.2424, 0.7537], ["O", 0.5223, 0.9099, 0.8417], ["O", 0.9379, 0.7333, 0.8289], ["Zr", 0.3152, 0.6284, 0.8798], ["O", 0.2004, 0.2447, 0.8379], ["O", 0.1511, 0.422, 0.6678], ["O", 0.0166, 0.9256, 0.8786]]}, "structure_after_r2scan": {"lattice_angstrom": [[11.347, 0.0, 0.0], [0.0, 11.347, 0.0], [0.0, 0.0, 30.444]], "sites_fractional": [["Al", 0.0187, 0.0146, 0.4638], ["Ga", 0.226, 0.2258, 0.4637], ["Al", 0.9669, 0.4782, 0.4799], ["Ga", 0.2605, 0.775, 0.4629], ["Al", 0.4853, 0.9746, 0.4628], ["Ga", 0.7645, 0.2594, 0.4695], ["Al", 0.5011, 0.5122, 0.4764], ["Ga", 0.7247, 0.714, 0.4609], ["As", 0.1159, 0.3799, 0.4264], ["As", 0.3758, 0.1225, 0.4204], ["As", 0.1265, 0.8811, 0.4145], ["As", 0.3739, 0.623, 0.4235], ["As", 0.617, 0.3723, 0.4266], ["As", 0.8749, 0.1277, 0.4208], ["As", 0.6268, 0.8684, 0.4185], ["As", 0.8793, 0.6121, 0.421], ["Al", 0.0, 0.2538, 0.3743], ["Ga", 0.2529, 0.0028, 0.3703], ["Al", 0.9991, 0.7472, 0.373], ["Ga", 0.2477, 0.4991, 0.3757], ["Al", 0.5016, 0.2504, 0.3744], ["Ga", 0.7521, 0.0005, 0.3732], ["Al", 0.4958, 0.7452, 0.3731], ["Ga", 0.7445, 0.4928, 0.3743], ["As", 0.1246, 0.125, 0.3261], ["As", 0.3754, 0.375, 0.3261], ["As", 0.1246, 0.625, 0.3261], ["As", 0.3754, 0.875, 0.3261], ["As", 0.6246, 0.125, 0.3261], ["As", 0.8754, 0.375, 0.3261], ["As", 0.6246, 0.625, 0.3261], ["As", 0.8754, 0.875, 0.3261], ["Al", 0.0, 0.0, 0.2795], ["Ga", 0.25, 0.25, 0.2795], ["Al", 0.0, 0.5, 0.2795], ["Ga", 0.25, 0.75, 0.2795], ["Al", 0.5, 0.0, 0.2795], ["Ga", 0.75, 0.25, 0.2795], ["Al", 0.5, 0.5, 0.2795], ["Ga", 0.75, 0.75, 0.2795], ["As", 0.1246, 0.375, 0.2329], ["As", 0.3754, 0.125, 0.2329], ["As", 0.1246, 0.875, 0.2329], ["As", 0.3754, 0.625, 0.2329], ["As", 0.6246, 0.375, 0.2329], ["As", 0.8754, 0.125, 0.2329], ["As", 0.6246, 0.875, 0.2329], ["As", 0.8754, 0.625, 0.2329], ["Al", 0.0, 0.25, 0.1864], ["Ga", 0.25, 0.0, 0.1864], ["Al", 0.0, 0.75, 0.1864], ["Ga", 0.25, 0.5, 0.1864], ["Al", 0.5, 0.25, 0.1864], ["Ga", 0.75, 0.0, 0.1864], ["Al", 0.5, 0.75, 0.1864], ["Ga", 0.75, 0.5, 0.1864], ["As", 0.1246, 0.125, 0.1398], ["As", 0.3754, 0.375, 0.1398], ["As", 0.1246, 0.625, 0.1398], ["As", 0.3754, 0.875, 0.1398], ["As", 0.6246, 0.125, 0.1398], ["As", 0.8754, 0.375, 0.1398], ["As", 0.6246, 0.625, 0.1398], ["As", 0.8754, 0.875, 0.1398], ["Al", 0.9988, 0.0046, 0.0918], ["Ga", 0.2542, 0.2462, 0.0901], ["Al", 0.0036, 0.4988, 0.0906], ["Ga", 0.2504, 0.7493, 0.0899], ["Al", 0.4921, 1.0, 0.0916], ["Ga", 0.7529, 0.2538, 0.0945], ["Al", 0.4959, 0.5043, 0.0921], ["Ga", 0.7479, 0.751, 0.0943], ["As", 0.1296, 0.3714, 0.0414], ["As", 0.3788, 0.123, 0.0408], ["As", 0.1202, 0.8754, 0.0444], ["As", 0.3851, 0.6311, 0.0381], ["As", 0.6225, 0.3731, 0.051], ["As", 0.883, 0.1449, 0.0457], ["As", 0.6167, 0.8694, 0.0471], ["As", 0.8727, 0.6292, 0.0465], ["Al", 0.0346, 0.2263, 0.9904], ["Ga", 0.2299, 0.0133, 0.9961], ["Al", 0.9473, 0.7981, 0.0053], ["Ga", 0.2881, 0.4661, 0.9983], ["Al", 0.5276, 0.2483, 0.996], ["Ga", 0.7275, 0.0293, 0.0131], ["Al", 0.5485, 0.7242, 0.9909], ["Ga", 0.7352, 0.5046, 0.0053], ["Zr", 0.8579, 0.9209, 0.9231], ["Zr", 0.4405, 0.9242, 0.7085], ["O", 0.0127, 0.3048, 0.9412], ["O", 0.7711, 0.2875, 0.6309], ["O", 0.1398, 0.6873, 0.6362], ["O", 0.1101, 0.1025, 0.9744], ["Zr", 0.175, 0.8844, 0.8888], ["Zr", 0.7705, 0.2543, 0.6971], ["O", 0.7993, 0.4307, 0.7022], ["Zr", 0.9562, 0.6712, 0.8948], ["Zr", 0.4433, 0.9202, 0.9043], ["O", 0.0161, 0.5061, 0.9034], ["Zr", 0.7861, 0.4872, 0.636], ["Ta", 0.6288, 0.0814, 0.5653], ["O", 0.9548, 0.2773, 0.6935], ["O", 0.5615, 0.8035, 0.6719], ["O", 0.9777, 0.3171, 0.8604], ["O", 0.126, 0.1048, 0.4888], ["O", 0.3825, 0.2184, 0.7837], ["Zr", 0.9826, 0.8796, 0.8057], ["O", 0.9201, 0.6317, 0.7442], ["O", 0.6776, 0.6698, 0.7452], ["Zr", 0.2708, 0.1421, 0.7348], ["Zr", 0.4306, 0.2415, 0.6459], ["Zr", 0.9861, 0.7649, 0.5171], ["O", 0.6178, 0.9724, 0.7322], ["O", 0.5494, 0.0172, 0.5137], ["O", 0.3902, 0.8672, 0.4863], ["Zr", 0.9961, 0.4487, 0.7163], ["O", 0.5428, 0.9624, 0.5952], ["Zr", 0.6418, 0.1768, 0.9048], ["Zr", 0.3563, 0.8493, 0.8098], ["O", 0.3292, 0.3082, 0.7055], ["Zr", 0.9188, 0.9376, 0.6138], ["O", 0.3759, 0.6565, 0.818], ["O", 0.8809, 0.3574, 0.4984], ["O", 0.5368, 0.7901, 0.9375], ["O", 0.33, 0.7908, 0.8801], ["O", 0.9489, 0.087, 0.6467], ["Zr", 0.7035, 0.3237, 0.8143], ["O", 0.4802, 0.5595, 0.8963], ["Zr", 0.717, 0.8347, 0.716], ["O", 0.1612, 0.8579, 0.8202], ["O", 0.3592, 0.7636, 0.595], ["O", 0.8417, 0.851, 0.6698], ["O", 0.7257, 0.1974, 0.5271], ["Zr", 0.4879, 0.3293, 0.7449], ["Ta", 0.8015, 0.6329, 0.7898], ["O", 0.1538, 0.1274, 0.6811], ["O", 0.1707, 0.4921, 0.5741], ["O", 0.0845, 0.9845, 0.5877], ["O", 0.9201, 0.0444, 0.8096], ["Ta", 0.8813, 0.3983, 0.912], ["O", 0.6219, 0.5819, 0.628], ["O", 0.7313, 0.4423, 0.5676], ["O", 0.1355, 0.7026, 0.8901], ["Zr", 0.5089, 0.6161, 0.7785], ["O", 0.8417, 0.2461, 0.7842], ["O", 0.239, 0.2247, 0.6057], ["O", 0.9702, 0.7639, 0.9501], ["O", 0.4515, 0.7827, 0.7548], ["O", 0.8188, 0.4064, 0.9679], ["O", 0.6504, 0.6493, 0.8296], ["O", 0.8453, 0.9139, 0.9893], ["O", 0.2812, 0.9365, 0.943], ["Zr", 0.2028, 0.8561, 0.6173], ["O", 0.2676, 0.257, 0.5217], ["O", 0.4057, 0.3564, 0.9843], ["O", 0.4142, 0.5027, 0.7371], ["O", 0.3024, 0.2725, 0.9054], ["Zr", 0.0106, 0.0303, 0.7068], ["O", 0.8015, 0.5574, 0.8995], ["O", 0.6749, 0.1418, 0.8343], ["O", 0.408, 0.0992, 0.6893], ["Zr", 0.6451, 0.6548, 0.899], ["O", 0.7795, 0.0685, 0.9143], ["O", 0.9944, 0.779, 0.5814], ["O", 0.3328, 0.9811, 0.759], ["O", 0.0266, 0.8658, 0.7416], ["O", 0.6443, 0.6118, 0.9706], ["Zr", 0.145, 0.3568, 0.8879], ["O", 0.1046, 0.1089, 0.7602], ["Zr", 0.017, 0.2274, 0.8039], ["Zr", 0.2847, 0.4894, 0.6871], ["Zr", 0.8473, 0.3017, 0.5655], ["Zr", 0.6971, 0.6198, 0.5543], ["O", 0.5029, 0.2957, 0.863], ["Zr", 0.0364, 0.719, 0.6945], ["Zr", 0.7504, 0.0646, 0.7811], ["O", 0.5761, 0.4364, 0.7882], ["O", 0.9876, 0.574, 0.5241], ["Zr", 0.1733, 0.1153, 0.5562], ["O", 0.7691, 0.7873, 0.8992], ["O", 0.8106, 0.4789, 0.8042], ["O", 0.8343, 0.6262, 0.5956], ["O", 0.3865, 0.618, 0.6615], ["O", 0.5371, 0.1966, 0.5942], ["O", 0.7505, 0.3236, 0.8812], ["O", 0.3024, 0.0039, 0.8582], ["Zr", 0.3573, 0.1783, 0.8522], ["O", 0.5626, 0.3032, 0.6828], ["O", 0.0585, 0.3676, 0.768], ["Zr", 0.4372, 0.8789, 0.5532], ["O", 0.3722, 0.404, 0.6269], ["O", 0.9477, 0.5823, 0.6626], ["O", 0.9474, 0.9276, 0.501], ["O", 0.0144, 0.214, 0.5741], ["O", 0.944, 0.4173, 0.6055], ["O", 0.8345, 0.0864, 0.721], ["Zr", 0.3056, 0.3953, 0.5636], ["Zr", 0.0673, 0.2465, 0.6399], ["O", 0.1461, 0.5862, 0.7168], ["O", 0.7939, 0.7347, 0.5162], ["O", 0.5608, 0.733, 0.5688], ["O", 0.6226, 0.1208, 0.9793], ["O", 0.0631, 0.8874, 0.6624], ["O", 0.4852, 0.0909, 0.9], ["O", 0.2976, 0.9798, 0.5688], ["O", 0.5828, 0.3116, 0.9443], ["O", 0.4227, 0.4682, 0.5226], ["O", 0.2719, 0.4935, 0.9349], ["O", 0.7736, 0.0217, 0.5868], ["O", 0.2237, 0.4745, 0.85], ["O", 0.3104, 0.8838, 0.6676], ["O", 0.1603, 0.7562, 0.5088], ["Ta", 0.4994, 0.697, 0.6303], ["O", 0.7993, 0.8706, 0.7748], ["Zr", 0.4402, 0.3897, 0.9176], ["O", 0.6242, 0.6003, 0.4894], ["Zr", 0.0272, 0.5837, 0.5962], ["O", 0.6452, 0.2291, 0.7545], ["O", 0.5015, 0.8906, 0.8428], ["O", 0.9142, 0.7136, 0.829], ["Zr", 0.2942, 0.609, 0.8799], ["O", 0.1783, 0.2239, 0.8401], ["O", 0.1281, 0.4018, 0.6688], ["O", 0.9951, 0.9017, 0.8796]]}, "definitions": "The barrier for holes is the channel's valence edge less the insulator's, and that for electrons is the insulator's conduction edge less the channel's. By our own rule, the glass's valence edge passes over one filled level for every 20 anions, which in oxides usually puts it 0.2 to 0.7 eV under the highest, and with nitrogen can put it further. Its conduction edge passes over up to as many empty levels that are spread over fewer than ten atoms.", "run_times": ["r²SCAN and HSE06 on the channel's crystal in our DFT code (8 atoms): 41 s on 16 vCPUs (AMD EPYC).", "melt, quench and vibrations of the glass with PET-MAD, 6 runs (107 atoms): 2,308 to 2,404 s each on 4 vCPUs (AMD EPYC).", "r²SCAN relaxation of the glass in our DFT code, 6 runs (107 atoms): 113 to 614 s each on 16 vCPUs (AMD EPYC, Intel Xeon).", "levels of the glass in our DFT code, once with HSE06 and twice with dielectric-dependent PBE0, 6 runs (107 atoms): 336 to 632 s each on 16 vCPUs (AMD EPYC, Intel Xeon).", "melt and quench of the insulator on the channel with PET-MAD, 10 runs (225 atoms): 626 to 1,430 s each on 16 vCPUs (AMD EPYC, Intel Xeon).", "r²SCAN relaxation of the stack in our DFT code, 10 runs (225 atoms): 174 to 459 s each on 16 vCPUs (AMD EPYC, Intel Xeon)."]}